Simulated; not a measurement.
{"formula": "Ag2PtBr5", "space_group": "Cmcm", "property": "relaxed structure and formation energy", "method": {"name": "r²SCAN+rVV10", "program": "dft"}, "notes": ["A learned potential took the relaxation's first steps, and DFT finished it. No distortion of lower symmetry was looked for, except any that an order of spins or orbitals brings, so the crystal may be unstable against one.", "The values with spin–orbit coupling rest on a further run, with no atom moved. All the others leave it out.", "The hull is built from a list of measured and predicted phases of these elements, in the same method. Most of those were relaxed by a learned potential and then loosely by DFT, which in a few left the potential's cell as it was.", "In our tests the cohesive energies of 22 transition metals missed by 0.4 eV per atom on average, and a compound carries its elements' errors in proportion.", "The states at the Fermi level are averaged over about 0.1 eV.", "A label such as Br1 counts that element's sites, in the structure's order.", "The formation energy is relative to fcc Ag, fcc Pt and solid Br₂.", "Our list of phases has no other structure of this formula, so none was compared."], "caution": "Some of these results are doubtful; see the notes after them.", "structure": {"cell": {"a": 5.462, "b": 12.267, "c": 12.863}, "sites": [["Ag", "8f", 0, 0.1889, 0.0568], ["Pt", "4c", 0, 0.7934, 0.25], ["Br", "4c", 0, 0.2931, 0.25], ["Br", "8f", 0, 0.0631, 0.6175], ["Br", "8f", 0, 0.3487, 0.6124]], "relaxed_in": "r²SCAN+rVV10", "before_relaxation": {"source": "a calculated one from the Alexandria database", "space_group": "Cmcm", "cell": {"a": 5.534, "b": 13.445, "c": 12.875}, "sites": [["Ag", "8f", 0, 0.1545, 0.0756], ["Pt", "4c", 0, 0.8002, 0.25], ["Br", "4c", 0, 0.2892, 0.25], ["Br", "8f", 0, 0.0666, 0.6158], ["Br", "8f", 0, 0.3288, 0.6109]]}}, "values": {"formation_energy_eV_per_atom": -0.348, "energy_above_hull_meV_per_atom": 53, "cohesive_energy_eV_per_atom": 2.83, "band_gap_eV": 0.0, "states_at_fermi_level_per_eV_per_atom": 0.06, "unenhanced_sommerfeld_coefficient_mJ_per_K2_per_mol_of_atoms": 0.14, "density_g_per_cm3": 6.24, "volume_Å3_per_atom": 26.93, "magnetic_order": "none", "formation_energy_with_spin_orbit_eV_per_atom": -0.34, "band_gap_with_spin_orbit_eV": 0.0, "states_at_fermi_level_with_spin_orbit_per_eV_per_atom": 0.06, "dimensions_of_bonding": 3, "is_polar": false, "nearest_neighbours_Å": {"Pt–Br": 2.45, "Ag–Br": 2.72}, "neighbours": {"Ag": "6 Br at 2.72 to 3.19 Å and 2 Ag at 3.44 Å", "Pt": "6 Br (2 at 2.45, 2 at 2.48 and 2 at 2.73 Å) [PtBr₆ octahedron, uneven bonds]", "Br1": "2 Pt at 2.73 Å and 2 Ag at 2.79 Å", "Br2": "1 Pt at 2.45 Å and 2 Ag at 2.72 and 3.19 Å", "Br3": "1 Pt at 2.48 Å and 3 Ag (2 at 2.86 and 1 at 2.93 Å)"}, "shortest_distances_of_other_pairs_Å": {"Ag–Pt": 3.91}, "lowest_mixture_of_other_formulas": [{"formula": "Ag2PtBr6", "space_group": "R-3", "share_of_atoms": 0.844, "formation_energy_eV_per_atom": -0.411, "structure_is_from": "our own calculations"}, {"formula": "AgBr", "space_group": "Fm-3m", "share_of_atoms": 0.125, "formation_energy_eV_per_atom": -0.436, "structure_is_from": "the Materials Project"}, {"formula": "Pt", "share_of_atoms": 0.031}], "energy_above_that_mixture_meV_per_atom": 53}, "notes_on_the_results": {"notes": ["The crystal's relaxation moved far from the starting structure.", "Through its 6 Br, Ag shares edges with 3 Ag and 3 Pt, and corners with 3 Ag (Ag–Br–Ag 126 to 145°) and 1 Pt. Through its 6 Br, Pt shares edges with 6 Ag, and corners with 2 Ag and 2 Pt (Pt–Br–Pt 180°).", "The strongest bonds, judged by their lengths, form a three-dimensional network, which would be layers without the Ag–Br bonds of 3.19 Å or more.", "No lower state came from starting with parallel or opposed spins.", "In our runs, under 1% of the halogen-rich crystals that began from a measured structure were metals without moments. So the real crystal may distort, split its valences or take moments, and have a gap, though HSE06 seldom opened one in such a metal's own structure."], "on_the_method": {"known_error": "On compounds with a large volume per atom in our tests, it missed measured formation enthalpies by 0.06 eV per atom and volumes by 1.7% on average. Its competing phases and elements may have used any of our builds. Put on one zero, their energies agreed within 0.13 meV per atom in nine of ten, but about one magnetic run in fifty ended in another state."}}, "run_times": {"relaxation_and_ground_state": ["The learned potential PET-MAD, first guess at the structure, which DFT may not use (16 atoms): 14 s on 4 vCPUs (AMD EPYC).", "r²SCAN+rVV10 single point, 2 runs (16 atoms): 15 s (48 k-points, light settings) and 22 s (24 k-points, spin-polarised) on 4 vCPUs.", "r²SCAN+rVV10 single point, 10 runs (light settings): from 10 s (16 atoms, 48 k-points, spin-polarised) to 32 s (32 atoms, 54 k-points, spin-polarised) on 16 vCPUs, summing to 2.9 min.", "r²SCAN+rVV10 relaxation, 3 runs (16 atoms): from 14 s (120 k-points, 2 steps) to 33 s (80 k-points, 9 steps) on 16 vCPUs (Intel Xeon), summing to 78 s.", "r²SCAN+rVV10 single point with band energies (16 atoms, 147 k-points, bands at 134 k-points): 28 s on 16 vCPUs (Intel Xeon).", "r²SCAN+rVV10 single point with density of states (16 atoms, 81 k-points, 648-point k-mesh for the density of states): 23 s on 16 vCPUs (Intel Xeon).", "r²SCAN+rVV10+SOC single point with density of states (16 atoms, 81 k-points, 648-point k-mesh for the density of states): 90 s on 16 vCPUs (Intel Xeon).", "Together these used 1.8 vCPU-hours."]}}